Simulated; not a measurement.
{"formula": "Mn5Si3O12", "space_group": "I4_1/acd", "property": "relaxed structure and ground state", "method": {"name": "rVV10", "program": "VASP 6.6.1", "in_general": "The crystal is relaxed with density functional theory in VASP, a plane-wave PAW code, using rVV10, a nonlocal van der Waals functional, with spin. DFT starts from a learned potential's guess (PET-MAD or PET-OMat) where that lies near the starting structure, and from the starting structure too where the guess goes far. A few collinear magnetic orders are tried wherever a moment survives, and the relaxation keeps the starting symmetry unless such an order lowers it. All this is at 0 K, for perfectly ordered crystals, without zero-point energy, spin–orbit coupling or a Hubbard U. VASP gives the energies, forces and stresses, and our own optimiser moves the atoms and the cell, with the stress corrected for the finite cutoff.", "caveats": ["This functional's exchange is a GGA's, which makes a magnetic insulator's gap far too narrow, or closes it. In our test rev-vdW-DF2 gave NiCl₂ 1.0 eV, where HSE06 gave 4.2."]}, "notes": ["This functional's exchange is a GGA's, which makes a magnetic insulator's gap far too narrow, or closes it. In our test rev-vdW-DF2 gave NiCl₂ 1.0 eV, where HSE06 gave 4.2."], "values": {"volume_Å3_per_atom": 10.64, "density_g_per_cm3": 4.3, "formation_energy_eV_per_atom": -2.143, "band_gap_eV": 0.73, "least_direct_gap_eV": 0.73, "magnetic_order": "ferrimagnetic", "net_spin_moment_μB_per_formula_unit": 3.0, "largest_atomic_spin_moment_μB": 4.29}, "structure": {"origin_choice": 2, "cell": {"a": 11.682, "c": 12.471}, "sites": [["Mn", "8b", 0, 0.25, 0.125], ["Mn", "16c", 0, 0, 0], ["Mn", "16e", 0.1218, 0, 0.25], ["Si", "8a", 0, 0.25, 0.375], ["Si", "16e", 0.3762, 0, 0.25], ["O", "32g", 0.0341, 0.0588, 0.6633], ["O", "32g", 0.0505, 0.1526, 0.9596], ["O", "32g", 0.1554, 0.0322, 0.451]], "relaxed_in": "rVV10", "starting_structure": "a measured one from the Crystallography Open Database", "before_relaxation": {"space_group": "Ia-3d", "cell": {"a": 11.801}, "sites": [["Mn", "16a", 0, 0, 0], ["Mn", "24c", 0.125, 0, 0.25], ["Si", "24d", 0.375, 0, 0.25], ["O", "96h", 0.0362, 0.0516, 0.6569]]}}, "measured": ["Measured at 298 K, in space group Ia-3d: a = 11.801 Å (Arlt et al., Physics and Chemistry of Minerals, 1998; COD 9006585). That crystal was made under high pressure. The relaxed volume is 3.6% larger. The relaxed crystal is less symmetric than the measured one: its cell's shape differs by strains of up to 4.4%, and its atoms are displaced by up to 0.12 Å."], "notes_on_the_results": {"notes": ["Relaxed Mn₅Si₃O₁₂: space group I4_1/acd, 80 atoms in the primitive cell, 10.64 Å³ per atom, 4.30 g/cm³", "The crystal began in space group Ia-3d with 80 atoms in the primitive cell, and lost some of that symmetry.", "Neighbours: Mn1 and Mn3 have 8 O at 2.23 to 2.57 Å. Mn2 has 6 O (2 at 1.94, 2 at 1.95 and 2 at 2.19 Å) [MnO₆ octahedron, uneven bonds, angles 86 to 94°]. Si1 and Si2 have 4 O at 1.65 to 1.67 Å [SiO₄ tetrahedron, angles 98 to 117°]. O1 has 1 Si at 1.65 Å and 3 Mn (1 at 2.19, 1 at 2.23 and 1 at 2.32 Å). O2 has 1 Si at 1.66 Å and 3 Mn (1 at 1.94, 1 at 2.40 and 1 at 2.43 Å). O3 has 1 Si at 1.67 Å and 3 Mn (1 at 1.95, 1 at 2.26 and 1 at 2.57 Å). The shortest Mn–Si distance is 2.87 Å, Mn–Mn 3.28 Å and Si–Si 3.61 Å.", "Formation energy: −2.143 eV per atom, from antiferromagnetic γ-Mn (space group I4/mmm, not its usual form), Si (space group Fd-3m) and O₂ molecules.", "Magnetism: undecided, since a doubled cell would be over our limit of 80 atoms, and so no order that alternates from cell to cell was tried. The results here are for the lowest order that was found without doubling the cell, which is ferrimagnetic, with a net moment of 3.00 μB per formula unit (μ₀M = 0.164 T). Spins are opposed in all of the Mn2–Mn3 pairs at 3.28 Å and in none of the Mn1–Mn2 pairs at 3.31 Å. The moments within atomic spheres, whose radii are about 0.4 of each atom's shortest bond and so grow with it, are Mn2 3.18, Mn3 −4.18, Mn1 4.29, O1 0.05 μB.", "This is the lowest state found from 14 collinear starts. On the structure to which parallel spins first relaxed, rougher runs with fewer k-points give the states these energies in meV per Mn, by the share of Mn–Mn pairs that are opposed: this order (2/3 at 3.33 Å and 2/3 at 3.65 Å), −19.7; all at 3.33 Å and none at 3.65 Å, −15.3; 1/3 at 3.33 Å and 2/3 at 3.65 Å, −14.5; parallel, 0. With each relaxed and with the full k-points, this state lies 17.6 meV per Mn below parallel spins. The list leaves out further states, from +10.7 up.", "Parallel spins gain 48 meV per Mn on leaving the crystal's symmetry, under which the electrons share a degenerate level's orbitals equally. That comes from filling some of those orbitals rather than others, together with the distortion, and mostly from the filling if the atoms hardly move. The comparison of the orders allows for it.", "Band gap (rVV10): 0.73 eV, direct, at a point near k = (0, 0, 0.33). Both edges belong to the majority spin. The valence bands are as high at Γ, to within 0.01 eV. The conduction bands are as low at a point near k = (0, 0, 0.58), to within 0.01 eV. Here k is in the reciprocal axes of the conventional cell."]}, "run_times": {"this_calculation": ["The learned potential PET-OMat, first guess at the structure, which DFT may not use (80 atoms): 8 s on 4 vCPUs (Intel Xeon).", "VASP, rVV10 single point, 25 runs (80 atoms, spin-polarised): from 10 min (3×3×3 k-mesh, light settings) to 68 min (4×4×4 k-mesh) on 32 vCPUs, summing to 12 h.", "The learned potential PET-OMat, finite-difference Hessian to precondition DFT's relaxation, 6 runs (80 atoms): 10 to 20 s each on 4 vCPUs (Intel Xeon), summing to 96 s.", "VASP, rVV10 relaxation, 5 runs (80 atoms, spin-polarised): from 57 min (16 k-points, 3 steps) to 6.7 h (3×3×3 k-mesh, 18 steps) on 32 vCPUs, summing to 13 h.", "VASP, rVV10 relaxation, unfinished (80 atoms, 3×3×3 k-mesh, spin-polarised): 10 h on 32 vCPUs (AMD EPYC).", "VASP, rVV10 single point with band energies (80 atoms, 3×3×3 k-mesh, bands at 54 k-points, spin-polarised): 3.5 h on 32 vCPUs (AMD EPYC).", "Together these used 1212 vCPU-hours."]}}